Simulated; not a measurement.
{"formula": "Ag2NiPdF6", "space_group": "P-1", "property": "band gap", "method": {"name": "HSE06, without phonons or spin–orbit coupling", "program": "dft", "known_error": "In our tests on 44 magnetic insulators of 3d metals, HSE06 missed the measured gap, mostly an edge of absorption, by 0.7 eV on average, and was usually too wide."}, "notes": ["Excitations within a partly filled d shell can absorb light far below this gap.", "The remaining notes are on the crystal's structure and ground state.", "r²SCAN+U can choose the wrong magnetic order, or give one to a crystal that really has none."], "caution": "The crystal's structure or ground state is in some doubt; see the notes after the results.", "values": {"band_gap_eV": 2.99, "gap_type": "direct", "valence_top_at": "Γ", "conduction_bottom_at": "Γ", "least_direct_gap_eV": 2.99, "sizes_of_the_largest_moments_within_atomic_spheres_μB": {"Ni": 1.74}}, "structure": {"cell": {"a": 5.947, "b": 6.511, "c": 7.319, "alpha": 85.77, "beta": 83.37, "gamma": 72.38}, "sites": [["Ag", "2i", 0.0125, 0.5504, 0.2374], ["Ag", "2i", 0.4332, 0.0872, 0.246], ["Ni", "1a", 0, 0, 0], ["Ni", "1h", 0.5, 0.5, 0.5], ["Pd", "1b", 0, 0, 0.5], ["Pd", "1e", 0.5, 0.5, 0], ["F", "2i", 0.1166, 0.2407, 0.0397], ["F", "2i", 0.1255, 0.0335, 0.7324], ["F", "2i", 0.2542, 0.3677, 0.4625], ["F", "2i", 0.309, 0.7963, 0.4224], ["F", "2i", 0.3364, 0.8114, 0.042], ["F", "2i", 0.3613, 0.5436, 0.7631]], "relaxed_in": "r²SCAN+U (U = 2.4 eV on Ni)", "starting_structure": "a calculated one from the Alexandria database"}, "ground_state": {"method": "r²SCAN+U", "program": "dft", "energy_above_hull_meV_per_atom": 30, "band_gap_eV": 1.3, "magnetic_order": "ferromagnetic", "kind_of_order_is_decided_in_this_method": false}, "notes_on_the_results": {"notes": ["Both edges belong to the minority spin.", "The remaining notes are on the crystal's structure and ground state.", "The magnetic order is undecided, since the lowest states are too close to rank with confidence."]}, "run_times": {"this_property": ["HSE06 single point with band energies (20 atoms, 36 k-points, bands at 8 k-points, spin-polarised): 98 s on 16 vCPUs (AMD EPYC)."]}}